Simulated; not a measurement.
{"step": "Ir(EtCp)(chd)* → Ir(chd)* + (EtCp)*", "covered_by": "H*, 10 in the cell, or 5.5 a nm²", "abbreviations": {"EtCp": "ethylcyclopentadienyl, C7H9", "chd": "1,3-cyclohexadiene, C6H8"}, "face": "Ir(211)", "about": "Part of a network of reactions for the thermal atomic layer deposition of Ir on itself. The slab was cut from the crystal at rev-vdW-DF2's lattice (a = 3.859 Å), and is 8.5 Å thick, with its lowest 50% of atoms held. It has (111) terraces three atoms wide, between (100) steps. In rev-vdW-DF2's tests of this slab with Cl, CO and an adatom, a finer k-mesh than the energies' moved an energy of adsorption by up to 0.008 eV (0.4%), a wider cell (where the site was the same) by 0.009 eV (0.5%), and more held layers by 0.02 eV (1.2%), where the percentages are of those energies' mean size.", "method": "Plane-wave PAW DFT in our DFT code. rev-vdW-DF2 made the structures and vibrations, from starts that learned potentials proposed, and r²SCAN+rVV10, optB88-vdW and RPBE are single points on those structures. optB88-vdW is close kin to rev-vdW-DF2, so their agreement shows little. RPBE has no dispersion, so it binds large fragments too weakly, to the slab and to each other. A star marks what is adsorbed. Energies are electronic, with no zero-point energy unless they say so. PET-MAD ran with D3 dispersion. The slab is Ir120, with its lowest 60 atoms held, in a cell of 1.82 nm² by 27.5 Å, with a dipole correction. Its k-mesh is 2×2 shifted for structures and 2×2 shifted for energies, which are extrapolated from a Gaussian smearing of 0.2 eV. Each energy had a search for lower electronic states. rev-vdW-DF2's also tested for a magnet, and the other methods have spin only where it found one. In a bond or a structure the slab's atoms are marked (s) and the layer's (l), and z is from the slab's highest atom under the layer alone. Atoms count as bonded within 1.22 times the sum of their covalent radii plus 0.1 Å, and hollows of different stacking aren't told apart. Wavenumbers are with the slab held still, so by the reduced mass the stretch of a bond to one of its atoms is too low, by up to about half where that atom is much the lighter. The layer is held still too, so the stretch of a heavy atom's bond to one of its light atoms can be several times too low. The layer's copies are spectators, and whatever the equation names is added to them. Every structure has that same count, which stay whole on the slab but are arranged anew, and its energy is taken against the layer alone, as its own search arranged it, which needn't be the lowest way. What is added can squeeze the spectators into the rest of a small cell, which can cost more than on a wide face at this coverage. Only a metal atom that is added, bare or in a complex, may bond to spectators, and not if one of its ligands is their like. Any other bond to one counts as another species, and so as another step. Whether such a layer would form, or last at a process's temperature, isn't tested here. Each reactant and product is at its lowest found, in a cell of its own with the whole layer. But Ir(EtCp)(chd)* was sought by landing the free molecule, so a lower form may lie behind a barrier. A path may pass through such a form, and the values still count from the given one.", "the_layer_alone_in_rev-vdW-DF2": {"copies_by_their_bonds": {"H to 2 Ir": 10}}, "search": "The learned potential PET-MAD began 32 scans, tried tops in 112 further arrangements of the spectators, and refined the lowest. DFT tried 3 of its lowest paths, and a lower one may exist. Moves between sites, of the spectators too, are taken to be faster than the step.", "known_errors": ["Against 15 barriers of small molecules on Ru, Rh, Ir and NiAl, derived from measurements (three are those of functionals that match molecular beams, one of them RPBE), the mean absolute error was 0.41 eV (46% of the mean size) in rev-vdW-DF2, 0.50 (55%) in r²SCAN+rVV10, 0.35 (39%) in optB88-vdW and 0.16 (18%) in RPBE. On average rev-vdW-DF2 put the 7 from the gas 0.56 eV (77%) too low, the 5 splittings on the surface 0.29 eV (31%) too low and the 3 recombinations 0.28 eV (22%) too high. In rev-vdW-DF2, 29 differences between them of over 0.2 eV (0.87 on average) were 58% off, and 86% had the right sign. So rev-vdW-DF2 missed our pass mark (0.2 eV and 25%, with differences under 50% off and 85% right in sign). RPBE met it. Trends between faces are barely tested. No measured case had a halogen, a precursor or a large ligand, or was on Mo or a silicide.", "In all 26 whole reactions that were checked against tabulated enthalpies (of metal halides, carbonyls and RuO₄), all four methods put the way from the gaseous precursor to the film too far uphill, by a mean 1.6 to 1.9 eV a molecule (47% to 57% of the mean size). Their spread doesn't show this error, and how it's shared among the steps is unknown.", "That check is of clean faces. Among spectators only two values were checked, water's binding among O on Ru and CO's barrier to burning among O on Rh (with 0.44 of a layer, against the measured 0.5), and the mean absolute error was 0.18 eV (20% of the mean size) in rev-vdW-DF2, 0.33 (37%) in r²SCAN+rVV10, 0.18 (21%) in optB88-vdW and 0.27 (30%) in RPBE. These are too few for a pass.", "A lower arrangement may exist. A fragment that is no step's reactant has seldom had such a start.", "Of 161 random states and tops on covered faces, a search twice as long from another seed found one lower by over 0.1 eV for 29 (18%), by 1.12 eV at most, and only a higher one for 25. It found one for 1 of the 2 that had none.", "In 14 random cases with no spin in the narrower cells, VASP's r²SCAN+rVV10 gave the saddles' heights over their two ends within 0.008 eV of this program's on average (1.0% of their mean size), and 0.04 eV at worst."], "outcome": "The top is a saddle that was converged on DFT's forces, with a negative curvature along its mode. DFT relaxations from its two sides gave the structures before and after it. Those could stop at 0.05 eV/Å, so either may be a shelf and no true minimum.", "top_above_the_reactants_eV": {"covered": {"rev-vdW-DF2": 0.17, "r²SCAN+rVV10": 0.18, "optB88-vdW": 0.16, "RPBE": 0.15, "range": "0.03 eV, 18% of their mean size (0.02 eV without RPBE)"}, "clean": {"rev-vdW-DF2": 0.11, "r²SCAN+rVV10": 0.11, "optB88-vdW": 0.11, "RPBE": 0.08}}, "top_above_the_free_molecule_eV": {"covered": {"rev-vdW-DF2": -3.4, "r²SCAN+rVV10": -4.09, "optB88-vdW": -3.25, "RPBE": -0.18, "range": "3.91 eV, 143% of their mean size (0.84 eV without RPBE)", "signs": "agree"}, "clean": {"rev-vdW-DF2": -4.86, "r²SCAN+rVV10": -5.58, "optB88-vdW": -4.73, "RPBE": -1.83}}, "rise_of_the_top_from_the_clean_face_eV": {"rev-vdW-DF2": 1.46, "r²SCAN+rVV10": 1.49, "optB88-vdW": 1.48, "RPBE": 1.65, "range": "0.19 eV, 12% of their mean size (0.03 eV without RPBE)", "signs": "agree"}, "entrance": "PET-MAD pressed the molecule through the layer onto the slab and lifted it off in several ways, and DFT relaxed only the highest point of the lowest one or two, with the height of its centre held and springs that keep its bonds from stretching far, which can raise it. A point whose layer then moved by over 0.8 Å is passed over, so the easiest way in may be lower. It lay 3.0 Å from the slab, and at -0.52 eV against the free molecule in rev-vdW-DF2. So no clear barrier over the gas was seen, but the potential may hide one further in.", "rates": {"about": "By transition-state theory, at kT/h over the highest in free energy of the top and the two sides, with no tunnelling, diffusion or count of equivalent paths. Where two fragments meet, a constant is per site, and is to be multiplied by both coverages. The adsorbate's atoms vibrate harmonically on a rigid slab, with imaginary modes and those under 50 cm⁻¹ raised to that, which understates the entropy of what is loosely bound. They leave out the layer's own vibrations and the entropy of its arrangements. The products apart have no energy here, so no rise to them is counted.", "°C": [200, 300, 400], "forward": {"rev-vdW-DF2_zero_point_change_to_the_top_eV": -0.04, "rev-vdW-DF2_prefactor_over_the_top_at_300_°C_per_s": "9.1e+12", "log10_rate_constant_per_s": {"rev-vdW-DF2": [11.4, 11.8, 12.0], "r²SCAN+rVV10": [11.4, 11.7, 11.9], "optB88-vdW": [11.6, 11.9, 12.1], "RPBE": [11.7, 12.0, 12.2], "range": [0.3, 0.3, 0.3], "range_without_RPBE": [0.2, 0.2, 0.2]}}, "from_the_gas": {"about": "Of an ideal gas that is trapped at every collision, and then either leaves or takes this step, on 15 sites a nm². It assumes a free way to where the path begins, which may be a ready hole in the layer, so the real chance may be orders of magnitude lower.", "collisions_per_site_and_s_at_10_Pa": [4200.0, 3800.0, 3500.0], "log10_chance_per_collision_if_the_way_in_is_free": {"rev-vdW-DF2": [0.0, 0.0, 0.0], "r²SCAN+rVV10": [0.0, 0.0, 0.0], "optB88-vdW": [0.0, 0.0, 0.0], "RPBE": [-4.8, -5.1, -5.3], "range": [4.8, 5.1, 5.3], "range_without_RPBE": [0.0, 0.0, 0.0]}}}, "in_rev-vdW-DF2": {"apart": {"Ir(EtCp)(chd)*": "Ir to 5 Ir; C to 1 Ir (×5)"}, "along_the_path": {"before": {"eV_against_the_top_on_the_structures_mesh": -0.17, "parting_Ir1–C12_Å": 2.27, "bonded": "Ir to 5 Ir; C to 1 Ir (×5)"}, "top": {"eV_against_the_top_on_the_structures_mesh": 0.0, "parting_Ir1–C12_Å": 2.72, "bonded": "Ir to 5 Ir; C to 1 Ir (×5)"}, "after": {"eV_against_the_top_on_the_structures_mesh": -0.65, "parting_Ir1–C12_Å": 3.22, "bonded": "Ir to 5 Ir; C to 1 Ir (×6)"}}, "at_the_top": {"bonds_to_the_slab_Å": {"Ir1–Ir(s)": [2.63, 2.71, 2.71, 2.75, 2.75], "C9–Ir(s)": [2.26], "C10–Ir(s)": [2.18], "C14–Ir(s)": [2.16], "C16–Ir(s)": [2.13], "C30–Ir(s)": [2.13]}, "own_bonds_Å": {"C2–C6": 1.53, "C6–C9": 1.51, "C9–C10": 1.45, "C10–C12": 1.48, "C12–C14": 1.47, "C9–C16": 1.49, "C14–C16": 1.52, "Ir1–C18": 2.26, "Ir1–C20": 2.14, "C18–C20": 1.42, "Ir1–C22": 2.2, "C20–C22": 1.44, "C22–C24": 1.52, "C24–C27": 1.53, "C18–C30": 1.49, "C27–C30": 1.53}, "bader_charge_e": -0.07, "bader_charges_e": {"Ir1": 0.19, "C2": 0.02, "C6": 0.07, "C9": -0.08, "C10": -0.09, "C12": -0.08, "C14": -0.09, "C16": -0.09, "C18": -0.07, "C20": -0.1, "C22": -0.09, "C24": 0.05, "C27": 0.05, "C30": -0.1}, "work_function_eV": {"the_layer_alone": 5.71, "with_it": 4.47}, "wavenumbers_cm-1": "180i 61 65 84 92 111 121 133 133 165 173 218 227 242 262 286 331 358 361 367 426 431 454 518 532 576 587 631 646 730 760 777 814 822 825 839 864 870 886 906 918 928 945 951 954 975 988 1005 1025 1032 1042 1059 1102 1112 1122 1156 1167 1184 1223 1239 1243 1252 1264 1286 1305 1326 1339 1347 1361 1383 1404 1413 1414 1423 1435 1441 2784 2827 2882 2883 2918 2929 2953 2979 2992 2994 3008 3018 3037 3055 3060 3067 3138", "to_the_nearest_spectators_Å": ["H19–H(l) 2.37", "H31–H(l) 2.62", "C16–H(l) 2.69"], "structure_Å": "Ir1 0.00 0.00 0.87; C2 7.12 -1.86 2.70; H3 7.90 -1.61 3.42; H4 7.50 -1.66 1.69; H5 6.93 -2.94 2.78; C6 5.86 -1.05 2.98; H7 6.09 0.03 2.94; H8 5.52 -1.25 4.02; C9 4.66 -1.30 2.09; C10 3.59 -0.33 1.98; H11 3.65 0.64 2.48; C12 2.31 -1.05 1.87; H13 1.60 -0.93 2.68; C14 2.64 -2.42 1.45; H15 1.92 -3.21 1.70; C16 4.10 -2.65 1.82; H17 4.29 -3.45 2.55; C18 -0.69 1.73 2.15; H19 -0.18 2.67 1.93; C20 0.00 0.72 2.89; H21 0.99 0.91 3.31; C22 -0.67 -0.55 2.89; H23 -0.12 -1.42 3.29; C24 -2.17 -0.63 3.12; H25 -2.35 -1.08 4.11; H26 -2.63 -1.32 2.38; C27 -2.83 0.75 3.05; H28 -3.91 0.66 2.85; H29 -2.73 1.24 4.04; C30 -2.17 1.68 2.03; H31 -2.60 2.70 2.13; Ir(s) -0.22 1.41 -1.44; Ir(s) 0.33 -1.28 -1.41; Ir(s) 2.19 0.54 -0.70; Ir(s) -2.45 0.96 0.05; Ir(s) -1.90 -1.73 0.00; Ir(s) 4.60 -0.35 0.05; Ir(s) 2.75 -2.20 -0.70; Ir(s) 5.16 -3.08 0.03; H(l) -1.26 3.94 0.24; H(l) -2.98 5.08 1.11; H(l) 6.03 -4.34 1.01"}}, "doubts": ["Some of these results are doubtful; see the notes after them."], "notes_on_the_results": {"doubts": ["Ir(EtCp)(chd)* has a ring that lies on the surface, and holds its Ir by only one carbon, so it's well on the way to splitting.", "Ir(EtCp)(chd)* on the clean face has a ring that lies on the slab, and holds its Ir by only one carbon, so it's well on the way to splitting."]}, "run_times": ["a search for a fragment's layers with the learned potential PET-MAD (163 atoms): 3,599 s on 16 vCPUs (AMD EPYC).", "anneals by molecular dynamics, and relaxations with a learned potential, and not DFT (130 atoms): 64 s on one shared H100.", "relaxations with a learned potential, and not DFT (130 atoms): 1 s on one shared H100.", "rev-vdW-DF2 relaxation of a slab in our DFT code, 4 runs (130 atoms): 131 to 173 s each on 16 vCPUs (AMD EPYC).", "rev-vdW-DF2 single point on a slab in our DFT code, with a search for lower electronic states, 4 runs (130 to 161 atoms): 123 to 670 s each on 16 vCPUs (AMD EPYC, Intel Xeon).", "a search for a fragment's poses with the learned potential PET-MAD (151 atoms): 2,101 s on 16 vCPUs (AMD EPYC).", "a search for a step's saddles with the learned potential PET-MAD, 2 runs (151 to 161 atoms): 1,944 to 2,186 s each on 16 vCPUs (Intel Xeon).", "a search for a fragment's poses among spectators with the learned potential PET-MAD (161 atoms): 2,455 s on 16 vCPUs (Intel Xeon).", "rev-vdW-DF2 search for a saddle and its ends in our DFT code, with the learned potential PET-MAD choosing the steps (161 atoms): 3,354 s on 16 vCPUs (Intel Xeon).", "r²SCAN+rVV10 single point on a slab in our DFT code, with a search for lower electronic states, 2 runs (130 to 161 atoms): 235 to 339 s each on 16 vCPUs (AMD EPYC).", "optB88-vdW single point on a slab in our DFT code, with a search for lower electronic states, 2 runs (130 to 161 atoms): 80 to 136 s each on 16 vCPUs (AMD EPYC).", "RPBE single point on a slab in our DFT code, with a search for lower electronic states, 2 runs (130 to 161 atoms): 65 to 205 s each on 16 vCPUs (AMD EPYC, Intel Xeon).", "rev-vdW-DF2 force constants of an adsorbate by finite differences in our DFT code, 6 runs (161 atoms): 1,361 to 2,208 s each on 16 vCPUs (AMD EPYC)."]}